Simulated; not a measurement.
{"formula": "Sc3Ir2In3", "space_group": "P-62m", "property": "orbital make-up of the electronic states", "method": {"name": "r²SCAN, with Löwdin's projections of the states", "program": "our DFT code", "known_error": "In our tests on 61 crystals, our DFT code and VASP agreed within 0.05 eV on a centre and 1 point on a share nine times in ten, but another choice of orbitals often changes a share by 10 to 60% of itself, and typically moves a centre by 0.1 eV, or by 0.3 for an early metal's d and 0.7 for a metal's p."}, "notes": ["Our DFT code projects the states on free atoms' orbitals, made orthogonal by Löwdin's method, and our own script averages over energy, so counts and shares are approximate.", "A shell's centre is the mean energy of the middle 80% of its filled states, over all its element's atoms, and its marks are the means around their 10% and 90% points. Its count includes its share of the bonds, so a formally empty shell has one too.", "Energies are from the Fermi level, and states are counted down to −12 eV, or −17 for Sc 3d, In 5s and In 5p. A shell may have gaps between its marks, so its centre is a mean and needn't be a level. Weight in a distant band can pull a mark far out, and the centre too.", "Densities of states are of both spins, and are converged to about 5%, except beside narrow peaks and in dips. Those at the Fermi level are averaged over about 0.1 eV, so beside a steep edge they take in its tail.", "The rest of the states lies in shells that aren't named, such as most elements' outer s, or in no orbital, as between the atoms. Most metals' empty p shells aren't projected on, so their neighbours' counts and shares take in part of that weight.", "The d shell of Sc is wide enough to take in part of the neighbours' states, so its weight in the filled states and at the Fermi level can be too high.", "These states are calculated without spin–orbit coupling, which would split In 5p and Ir 5d."], "values": {"filled_shells": {"Sc 3d": {"electrons_per_atom": 1.8, "centre_eV": -2.16, "lower_mark_eV": -4.7, "upper_mark_eV": -0.3}, "Ir 5d": {"electrons_per_atom": 8.1, "centre_eV": -2.51, "lower_mark_eV": -3.7, "upper_mark_eV": -1.3}, "In 5s": {"electrons_per_atom": 1.2, "centre_eV": -5.84, "lower_mark_eV": -8.3, "upper_mark_eV": -1.7}, "In 5p": {"electrons_per_atom": 2.3, "centre_eV": -2.88, "lower_mark_eV": -6.6, "upper_mark_eV": -0.4}}, "states_at_the_fermi_level_per_eV_per_atom": 0.59, "mean_states_per_eV_per_atom_in_ranges_from_the_fermi_level": {"−1.5 to 0 eV": 0.59, "−0.3 to 0 eV": 0.68, "0 to 0.3 eV": 0.5, "0 to 1.5 eV": 0.41}, "shares_at_the_fermi_level_percent": {"Sc 3d": 37, "In 5p": 32, "Ir 5d": 17, "In 5s": 2, "the rest": 11}, "states_at_the_fermi_level_per_eV_per_atom_of_its_element": {"Sc 3d": 0.59, "Ir 5d": 0.41, "In 5s": 0.029, "In 5p": 0.51}}, "structure": {"cell": {"a": 7.499, "c": 3.241}, "sites": [["Sc", "3f", 0.4216, 0, 0], ["Ir", "2d", "1/3", "2/3", 0.5], ["In", "3g", 0.7655, 0, 0.5]], "relaxed_in": "r²SCAN", "starting_structure": "a calculated one from the Alexandria database"}, "ground_state": {"method": "r²SCAN", "program": "our DFT code", "energy_above_hull_meV_per_atom": 12, "magnetic_order": "none"}, "notes_on_the_results": {"notes": ["Within 1.5 eV of the Fermi level the density of states, per eV and atom and averaged over about 0.1 eV, is highest (0.76) at −0.10 eV. Within 1.5 eV of the Fermi level it is lowest (0.29) at +0.70 eV."]}, "run_times": {"this_property": ["Our DFT code, r²SCAN single point with density of states (8 atoms, 396 k-points, 2,000-point k-mesh for the density of states): 69 s on 4 vCPUs (AMD EPYC)."]}}